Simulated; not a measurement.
{"formula": "Mg4Mn5Te3O18", "space_group": "C2/c", "property": "effective masses", "method": {"name": "r²SCAN+U without spin–orbit coupling or phonons, as the bare bands' conductivity masses, averaged over each edge's carriers at 300 K", "program": "The DFT code and BoltzTraP2 26.3.1"}, "notes": ["A carrier's mass is the harmonic mean over directions.", "The distance to the next band is the least at one k-point, among the states within 0.1 eV of the edge.", "The moments are held in their order, which a real crystal may have lost at 300 K. Another order, even of nearly the same energy, can halve or double a heavy mass.", "Values are capped at 50 mₑ. A heavier mass is only rough, and the interpolation's noise can make it far too light.", "These masses can depend strongly on the U, and with the same U two codes differed by a quarter in one of our tests. Real carriers in such a crystal may hop as small polarons, which are left out.", "The remaining notes are on the crystal's structure and ground state.", "In our tests on oxides of divalent Mn or Ni, the gap in r²SCAN with a U was mostly too narrow, by up to 1.8 eV.", "r²SCAN+U can choose the wrong magnetic order, or give one to a crystal that really has none."], "caution": "Some of these results are doubtful; see the notes after them.", "values": {"electron_mass_mₑ": 0.4, "electron_masses_by_direction_mₑ": {"along b": 0.38, "at 11° from the normal to the ab plane": 0.41, "at 11° from a": 0.42}, "electron_density_of_states_mass_mₑ": 0.39, "effective_density_of_conduction_states_at_300_K_per_cm3": 6.2e+18, "conduction_bottom_at": "Γ", "distance_to_the_next_conduction_band_of_its_spin_eV": 1.18, "hole_mass_mₑ": 40, "hole_masses_by_direction_mₑ": {"along b": 15, "at 4° from [101]": "over 50", "at 24° from [10−1]": "over 50"}, "hole_density_of_states_mass_mₑ": 18, "effective_density_of_valence_states_at_300_K_per_cm3": 1.9e+21, "valence_top_at": "Γ", "distance_to_the_next_valence_band_of_its_spin_eV": 0.0}, "structure": {"cell": {"a": 15.186, "b": 8.923, "c": 10.546, "beta": 92.18}, "sites": [["Mg", "8f", 0.0262, 0.3496, 0.0526], ["Mg", "8f", 0.2038, 0.143, 0.9269], ["Mn", "4e", 0, 0.801, 0.25], ["Mn", "8f", 0.1409, 0.14, 0.2533], ["Mn", "8f", 0.1605, 0.2656, 0.5581], ["Te", "4a", 0, 0, 0], ["Te", "8f", 0.1631, 0.4994, 0.8063], ["O", "8f", 0.0651, 0.1619, 0.4244], ["O", "8f", 0.0723, 0.0281, 0.6509], ["O", "8f", 0.0754, 0.1602, 0.9435], ["O", "8f", 0.0758, 0.4945, 0.4344], ["O", "8f", 0.1033, 0.3418, 0.7162], ["O", "8f", 0.1043, 0.3515, 0.2022], ["O", "8f", 0.2223, 0.3383, 0.3934], ["O", "8f", 0.2366, 0.3547, 0.9016], ["O", "8f", 0.2537, 0.4877, 0.6806]], "relaxed_in": "r²SCAN+U (U = 1.7 eV on Mn)", "starting_structure": "a calculated one from the Materials Project"}, "ground_state": {"method": "r²SCAN+U", "program": "dft", "energy_above_hull_meV_per_atom": 44, "magnetic_order": "antiferromagnetic"}, "notes_on_the_results": {"notes": ["Holes, whose edge lies at Γ: 15.0 mₑ along b, 170 at 4° from [101] and 490 at 24° from [10−1], with a harmonic mean of 40.3. Their density-of-states mass, with all bands and valleys, is 17.8 mₑ. At the edge's own wavevector, the next band of its spin lies 0.03 eV lower. Among the states within 0.1 eV of the edge, that vertical distance falls to zero."], "on_the_method": {"known_error": "We have no test on magnets or on bands as narrow as its holes', whose masses depend strongly on the functional and the U, and whose real carriers often hop as small polarons."}}, "run_times": {"this_property": ["r²SCAN+U single point with band energies, 8 runs (60 atoms, 60 k-points, spin-polarised): from 2.2 min (bands at 23 k-points) to 6.5 min (bands at 160 k-points) on 16 vCPUs, summing to 39 min.", "BoltzTraP2, band interpolation and Boltzmann transport (60 atoms, 12 bands, 351 irreducible k-points): 8 s on 4 vCPUs (Intel Xeon).", "Together these used 10 vCPU-hours."]}}